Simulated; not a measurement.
{"formula": "CsCrGeTe3", "space_group": "P2_1/m", "property": "electric field gradients and quadrupole couplings", "method": {"name": "r²SCAN+rVV10", "program": "dft", "known_error": "In our tests on 74 crystals, none a known magnet or with a U, 83 quadrupole couplings lay typically 10% from the measured ones, but small ones can be far off, and in four salts with nearly degenerate d orbitals Fe's Mössbauer splittings were mostly 1.6 to 3 times too large."}, "notes": ["The gradients are for atoms at rest. Vzz is the tensor's principal value of largest size. A coupling is the size of eQVzz/h, for the isotope's tabulated quadrupole moment Q (Stone, IAEA, INDC(NDS)-0833, 2021). A site's number counts its element's sites in the structure's order.", "Spin–orbit coupling is left out, which can move the gradients at and beside Te. In our tests it moved some heavy elements' by next to nothing, and Bi's in Bi₂Se₃ by over half.", "The gradients are those of the magnetic state, whose order, uneven filling of the orbitals or slight distortion can give a site a gradient or an asymmetry that the structure's symmetry forbids. Where it makes a site's atoms differ, the largest is given. An NQR line leaves out the hyperfine field of that order, which would split it.", "The remaining notes are on the crystal's structure and ground state.", "Without a U, the gap in r²SCAN+rVV10 of a compound with moments on an open d shell can be several times too narrow.", "With spin–orbit coupling a gap in r²SCAN+rVV10 is usually too narrow, so it needn't be nearer the real one than the gap without.", "r²SCAN+rVV10 can choose the wrong magnetic order, or give one to a crystal that really has none."], "caution": "The crystal's structure or ground state is in some doubt; see the notes after the results.", "values": {"sites": {"Cs": {"Vzz_1e21_V_per_m2": -7.07, "asymmetry": 0.75, "isotope": "133Cs", "quadrupole_coupling_size_MHz": 0.586, "highest_NQR_line_MHz": 0.118}, "Cr": {"Vzz_1e21_V_per_m2": 0.66, "asymmetry": 0.71, "Vzz_axis": "at 41° to its shortest bond (to Te)", "isotope": "53Cr", "quadrupole_coupling_size_MHz": 2.4, "highest_NQR_line_MHz": 1.3}, "Ge": {"Vzz_1e21_V_per_m2": -6.59, "asymmetry": 0.17, "isotope": "73Ge", "quadrupole_coupling_size_MHz": 31.2, "highest_NQR_line_MHz": 5.19}, "Te1": {"Vzz_1e21_V_per_m2": 29.5, "asymmetry": 0.09}, "Te2": {"Vzz_1e21_V_per_m2": -6.52, "asymmetry": 0.04}, "Te3": {"Vzz_1e21_V_per_m2": -20.7, "asymmetry": 0.68}}}, "structure": {"cell": {"a": 9.442, "b": 4.077, "c": 11.393, "beta": 113.97}, "sites": [["Cs", "2e", 0.2201, 0.25, 0.2659], ["Cr", "2e", 0.6307, 0.25, 0.1567], ["Ge", "2e", 0.1139, 0.25, 0.5477], ["Te", "2e", 0.1502, 0.25, 0.7913], ["Te", "2e", 0.5835, 0.25, 0.9052], ["Te", "2e", 0.6692, 0.25, 0.4156]], "relaxed_in": "r²SCAN+rVV10", "starting_structure": "a calculated one from the Open Quantum Materials Database"}, "ground_state": {"method": "r²SCAN+rVV10", "program": "dft", "energy_above_hull_meV_per_atom": 14, "magnetic_order": "ferromagnetic", "kind_of_order_is_decided_in_this_method": false}, "notes_on_the_results": {"notes": ["By Löwdin's projections, Cr's d orbitals hold 4.81 electrons, and dxy + dx²−y² − (dxz + dyz)/2 − dz² is +0.02, with z along the axis of Vzz. These counts move charge from anions to cations, so they compare only between sites with like neighbours, and to about 0.03 electron. A positive imbalance makes Vzz more positive, but uneven p orbitals, which aren't counted, often outweigh it.", "The remaining notes are on the crystal's structure and ground state.", "The magnetic order is undecided, since the lowest states are too close to rank with confidence.", "The gap depends on the order: in r²SCAN+rVV10 and on the same k-points, another state, with opposed spins and no net moment, has a gap that is 0.07 eV wider."]}, "run_times": {"this_property": ["r²SCAN+rVV10 single point with electric field gradients (12 atoms, 120 k-points, spin-polarised): 52 s on 16 vCPUs (Intel Xeon).", "r²SCAN+rVV10 single point (12 atoms, 120 k-points, spin-polarised): 73 s on 16 vCPUs (Intel Xeon).", "Together these used 33 vCPU-minutes."]}}